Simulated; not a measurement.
{"formula": "Rb2CoMnS4", "space_group": "Fddd", "property": "orbital make-up of the electronic states", "method": {"name": "r²SCAN+rVV10, with Löwdin's projections of the states", "program": "our DFT code", "known_error": "In our tests on 61 crystals, our DFT code and VASP agreed within 0.05 eV on a centre and 1 point on a share nine times in ten, but another choice of orbitals often changes a share by 10 to 60% of itself, and typically moves a centre by 0.1 eV, or by 0.3 for an early metal's d and 0.7 for a metal's p."}, "notes": ["Our DFT code projects the states on free atoms' orbitals, made orthogonal by Löwdin's method, and our own script averages over energy, so counts and shares are approximate.", "A shell's centre is the mean energy of the middle 80% of its filled states, over all its element's atoms, and its marks are the means around their 10% and 90% points. Its count includes its share of the bonds, so a formally empty shell has one too.", "Energies are from the Fermi level, and states are counted down to −12 eV, or −17 for Rb 4p and S 3p. A shell may have gaps between its marks, so its centre is a mean and needn't be a level. Weight in a distant band can pull a mark far out, and the centre too.", "Densities of states are of both spins, and are converged to about 5%, except beside narrow peaks and in dips. Those at the Fermi level are averaged over about 0.1 eV, so beside a steep edge they take in its tail.", "The empty d shell of Rb isn't projected on, though those of Ca, Sr and Ba are. So the other atoms' figures take in part of that weight, and can read up to about a fifth higher than they would beside one of those three.", "The rest of the states lies in shells that aren't named, such as most elements' outer s, or in no orbital, as between the atoms. Most metals' empty p shells aren't projected on, so their neighbours' counts and shares take in part of that weight.", "These states are calculated without spin–orbit coupling, which would split Rb 4p.", "The remaining notes are on the crystal's structure and ground state.", "r²SCAN+rVV10 can give a metal moments that are too large, or that the real one lacks, and can choose the wrong order."], "caution": "The crystal's structure or ground state is in some doubt; see the notes after the results.", "values": {"filled_shells": {"Rb 4p": {"electrons_per_atom": 6.0, "centre_eV": -11.17, "lower_mark_eV": -11.3, "upper_mark_eV": -11.1}, "Co 3d": {"electrons_per_atom": 7.4, "centre_eV": -3.93, "lower_mark_eV": -5.3, "upper_mark_eV": -1.5}, "Mn 3d": {"electrons_per_atom": 5.4, "centre_eV": -3.25, "lower_mark_eV": -4.8, "upper_mark_eV": -1.1}, "S 3p": {"electrons_per_atom": 4.8, "centre_eV": -3.19, "lower_mark_eV": -5.0, "upper_mark_eV": -1.1}}, "states_at_the_fermi_level_per_eV_per_atom": 0.14, "mean_states_per_eV_per_atom_in_ranges_from_the_fermi_level": {"−1.5 to 0 eV": 0.41, "−0.3 to 0 eV": 0.083, "0 to 0.3 eV": 0.59, "0 to 1.5 eV": 0.42}, "shares_at_the_fermi_level_percent": {"Co 3d": 58, "S 3p": 29, "Mn 3d": 9, "the rest": 4}, "states_at_the_fermi_level_per_eV_per_atom_of_its_element": {"Co 3d": 0.63, "Mn 3d": 0.096, "S 3p": 0.08}}, "structure": {"origin_choice": 2, "cell": {"a": 5.341, "b": 13.243, "c": 23.13}, "sites": [["Rb", "16g", 0.125, 0.125, 0.4467], ["Co", "8a", 0.125, 0.125, 0.125], ["Mn", "8b", 0.125, 0.125, 0.625], ["S", "32h", 0.1275, 0.28, 0.9286]], "relaxed_in": "r²SCAN+rVV10", "starting_structure": "a calculated one from the Alexandria database"}, "ground_state": {"method": "r²SCAN+rVV10", "program": "our DFT code", "energy_above_hull_meV_per_atom": 12, "magnetic_order": "ferrimagnetic", "kind_of_order_is_decided_in_this_method": false}, "notes_on_the_results": {"notes": ["Within 1.5 eV of the Fermi level the density of states, per eV and atom and averaged over about 0.1 eV, is highest (0.88) at −1.05 eV. It stays above half of that from −2.08 to −0.83 eV, which reaches beyond those 1.5 eV. Unaveraged, it is under 0.002, as in a gap or a very light band, from about +1.21 to +1.56 eV.", "The remaining notes are on the crystal's structure and ground state.", "The ground state's bands, in r²SCAN+rVV10, touch or overlap only slightly, and that functional can close a real gap."]}, "run_times": {"this_property": ["Our DFT code, r²SCAN+rVV10 single point with density of states (16 atoms, 8×8×8 k-mesh, 14×14×14 k-mesh for the density of states, spin-polarised): 6.8 min on 16 vCPUs (AMD EPYC)."]}}